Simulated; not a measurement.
{"formula": "KZnSb", "space_group": "P-6m2", "property": "electronic permittivity and Born charges", "method": {"name": "HSE06 perturbation theory, with the ions held, on the structure from r²SCAN+rVV10", "program": "dft", "known_error": "In our tests of HSE06 on 19 crystals without moments, the electronic permittivity was typically 2% from the measured one, and at worst 35% too low."}, "notes": ["The indices and the reflectance, at normal incidence, hold well below the gap and above the vibrations, and the polarisability is by Clausius and Mossotti's relation. A single permittivity is a mean over directions, and the single index and the reflectance follow from the mean electronic permittivity. The principal indices are listed lowest first, and the birefringence is their spread.", "Tensors have x along a and y in the plane of a and b, and a Born tensor is that of the atom at its site's listed position, with a row for each direction of the field.", "The structure's stability wasn't tested in HSE06.", "The values leave out spin–orbit coupling.", "The remaining notes are on the crystal's structure and ground state.", "A real form can lie above another if it is made at high pressure or temperature. DFT can also misrank two forms, as r²SCAN puts rutile above anatase, and hcp Co above bcc.", "Without spin–orbit coupling, a narrow gap in r²SCAN+rVV10 of a compound of Sb, Te, Hg or Tl can be too wide as well as too narrow.", "With spin–orbit coupling a gap in r²SCAN+rVV10 is usually too narrow, so it needn't be nearer the real one than the gap without."], "caution": "Some of these results are doubtful; see the notes after them.", "values": {"electronic_permittivity": 8.36, "refractive_index": 2.89, "principal_refractive_indices": [2.068, 3.224, 3.224], "birefringence": 1.156, "reflectance_below_the_gap": 0.236, "electronic_polarisability_Å3_per_formula_unit": 15.7, "electronic_permittivity_tensor": [[10.4, 0, 0], [0, 10.4, 0], [0, 0, 4.28]], "born_charges_e": [{"site": "K", "mean": 1.1, "tensor": [[0.96, 0, 0], [0, 0.96, 0], [0, 0, 1.37]]}, {"site": "Zn", "mean": 1.44, "tensor": [[2.24, 0, 0], [0, 2.24, 0], [0, 0, -0.17]]}, {"site": "Sb", "mean": -2.54, "tensor": [[-3.2, 0, 0], [0, -3.2, 0], [0, 0, -1.21]]}]}, "structure": {"cell": {"a": 4.493, "c": 5.282}, "sites": [["K", "1a", 0, 0, 0], ["Zn", "1d", "1/3", "2/3", 0.5], ["Sb", "1f", "2/3", "1/3", 0.5]], "relaxed_in": "r²SCAN+rVV10", "starting_structure": "a calculated one from the Materials Project"}, "ground_state": {"method": "r²SCAN+rVV10", "program": "dft", "energy_above_hull_meV_per_atom": 13, "magnetic_order": "none"}, "notes_on_the_results": {"notes": ["Where the gap without exact exchange is narrow or closed, as it is here, HSE06's electronic permittivity can be far off.", "The remaining notes are on the crystal's structure and ground state.", "The crystal lies 13 meV per atom above another structure of this formula, a measured one (COD 7221375) in space group P6_3/mmc."]}, "run_times": {"this_property": ["HSE06 single point (3 atoms, 100 k-points): 8 s on 16 vCPUs (Intel Xeon).", "HSE06 DFPT permittivity and Born charges with their ground state (3 atoms, 100 k-points, 2,048-point non-uniform k-mesh for the field's response in a reduced basis, 3×3×3 k-mesh for the exact exchange in that response): 3.8 min on 16 vCPUs (Intel Xeon).", "Together these used 63 vCPU-minutes."]}}